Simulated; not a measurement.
{"formula": "C12H34Cl6O14Tb2", "space_group": "P-1", "property": "effective masses", "method": {"name": "r²SCAN+rVV10 without spin–orbit coupling or phonons, as the bare bands' conductivity masses, averaged over each edge's carriers at 300 K", "program": "Our DFT code and BoltzTraP2 26.3.1"}, "notes": ["A carrier's mass is the harmonic mean over directions.", "The distance to the next band is the least at one k-point, among the states within 0.1 eV of the edge.", "A density-of-states mass gives the effective density of states at 300 K, and can lie under the conductivity mass where a band isn't parabolic.", "Real 4f levels, which are left out, can lie within the gap, and then take the place of a band edge.", "The remaining notes are on the crystal's structure and ground state.", "Tb is calculated as trivalent, with its 4f electrons held in the core, so their moment and levels are left out. Its PAW file is pslibrary's, regenerated with an added f projector that was set by agreement with VASP.", "Tb's filled 4f level can really lie above the anions' bands, and narrow the gap greatly.", "The gap in r²SCAN+rVV10 is usually too narrow, unless a real 4f level lies inside it."], "structure": {"cell": {"a": 7.009, "b": 8.627, "c": 12.328, "alpha": 70.52, "beta": 77.24, "gamma": 66.94}, "sites": [["Tb", "2i", 0.129, 0.4096, 0.222], ["H", "2i", 0.0355, 0.9518, 0.3397], ["H", "2i", 0.0681, 0.6999, 0.3294], ["H", "2i", 0.0455, 0.0119, 0.1036], ["H", "2i", 0.0855, 0.7075, 0.8967], ["H", "2i", 0.138, 0.764, 0.5902], ["H", "2i", 0.1814, 0.3235, 0.5151], ["H", "2i", 0.2449, 0.1044, 0.0446], ["H", "2i", 0.2793, 0.0589, 0.4065], ["H", "2i", 0.2817, 0.5989, 0.4646], ["H", "2i", 0.3432, 0.4484, 0.6036], ["H", "2i", 0.3267, 0.9135, 0.7977], ["H", "2i", 0.3778, 0.8231, 0.1801], ["H", "2i", 0.376, 0.9981, 0.8984], ["H", "2i", 0.4761, 0.7063, 0.6702], ["H", "2i", 0.478, 0.5303, 0.7631], ["H", "2i", 0.4968, 0.3068, 0.0463], ["H", "2i", 0.5189, 0.877, 0.3185], ["C", "2i", 0.084, 0.4421, 0.542], ["C", "2i", 0.1455, 0.0674, 0.1231], ["C", "2i", 0.2175, 0.5381, 0.5497], ["C", "2i", 0.2771, 0.9311, 0.2167], ["C", "2i", 0.4179, 0.9909, 0.2598], ["C", "2i", 0.4484, 0.9227, 0.835], ["O", "2i", 0.0121, 0.6049, 0.3423], ["O", "2i", 0.0164, 0.2223, 0.1595], ["O", "2i", 0.0801, 0.67, 0.605], ["O", "2i", 0.1535, 0.8588, 0.3141], ["O", "2i", 0.2921, 0.1169, 0.3222], ["O", "2i", 0.4167, 0.2495, 0.1117], ["O", "2i", 0.4308, 0.4066, 0.2873], ["Cl", "2i", 0.2247, 0.6709, 0.0575], ["Cl", "2i", 0.2509, 0.4029, 0.8534], ["Cl", "2i", 0.2667, 0.9395, 0.5733]], "relaxed_in": "r²SCAN+rVV10", "starting_structure": "a measured one from the Crystallography Open Database"}, "values": {"electron_mass_mₑ": 4.7, "electron_masses_by_direction_mₑ": {"at 10° from [110]": 2.6, "at 17° from c": 5.8, "at 26° from [1−10]": 11}, "electron_density_of_states_mass_mₑ": 3.0, "effective_density_of_conduction_states_at_300_K_per_cm3": 1.3e+20, "conduction_bottom_at": "Γ", "distance_to_the_next_conduction_band_eV": 0.11, "hole_mass_mₑ": 9.7, "hole_masses_by_direction_mₑ": {"at 30° from [1−11]": 5.4, "at 14° from [11−1]": 14, "at 13° from [1−1−1]": 20}, "hole_density_of_states_mass_mₑ": 9.0, "effective_density_of_valence_states_at_300_K_per_cm3": 6.8e+20, "valence_top_at": "Γ", "distance_to_the_next_valence_band_eV": 0.0}, "ground_state": {"method": "r²SCAN+rVV10", "program": "our DFT code", "energy_above_hull_meV_per_atom": 134, "magnetic_order_without_4f_moments": "none"}, "notes_on_the_results": {"on_the_method": {"known_error": "We have no test on crystals of molecules or on bands as narrow as its electrons' and holes', whose masses depend strongly on the functional, and whose real carriers often hop as small polarons."}}, "run_times": {"this_property": ["Our DFT code, r²SCAN+rVV10 single point with band energies, 5 runs (68 atoms, 18 k-points): from 22 s (bands at 46 k-points) to 63 s (bands at 287 k-points) on 16 vCPUs, summing to 3.8 min.", "BoltzTraP2, band interpolation and Boltzmann transport (68 atoms, 12 bands, 573 irreducible k-points): 8 s on 4 vCPUs (AMD EPYC).", "Together these used 61 vCPU-minutes."]}}